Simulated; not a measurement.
{"formula": "Cr3GaC", "space_group": "Pm-3m", "property": "orbital make-up of the electronic states", "method": {"name": "r²SCAN, with Löwdin's projections of the states", "program": "our DFT code", "known_error": "In our tests on 61 crystals, our DFT code and VASP agreed within 0.05 eV on a centre and 1 point on a share nine times in ten, but another choice of orbitals often changes a share by 10 to 60% of itself, and typically moves a centre by 0.1 eV, or by 0.3 for an early metal's d and 0.7 for a metal's p."}, "notes": ["Our DFT code projects the states on free atoms' orbitals, made orthogonal by Löwdin's method, and our own script averages over energy, so counts and shares are approximate.", "A shell's centre is the mean energy of the middle 80% of its filled states, over all its element's atoms, and its marks are the means around their 10% and 90% points. Its count includes its share of the bonds, so a formally empty shell has one too.", "Energies are from the Fermi level, and states are counted down to −17 eV. A shell may have gaps between its marks, so its centre is a mean and needn't be a level. Weight in a distant band can pull a mark far out, and the centre too.", "Densities of states are of both spins, and are converged to about 5%, except beside narrow peaks and in dips. Those at the Fermi level are averaged over about 0.1 eV, so beside a steep edge they take in its tail.", "The rest of the states lies in shells that aren't named, such as most elements' outer s, or in no orbital, as between the atoms. Most metals' empty p shells aren't projected on, so their neighbours' counts and shares take in part of that weight.", "The remaining notes are on the crystal's structure and ground state.", "r²SCAN puts the magnetic metals Cr, Fe and Co too low in energy beside many of their compounds, so one that has been made can seem unstable, most of all where that element is among its competing phases.", "r²SCAN can give a metal moments that are too large, or that the real one lacks, and can choose the wrong order."], "values": {"filled_shells": {"Cr 3d": {"electrons_per_atom": 5.0, "centre_eV": -2.34, "lower_mark_eV": -5.7, "upper_mark_eV": -0.6}, "Ga 4s": {"electrons_per_atom": 1.2, "centre_eV": -7.31, "lower_mark_eV": -8.3, "upper_mark_eV": -3.9}, "Ga 4p": {"electrons_per_atom": 2.4, "centre_eV": -3.06, "lower_mark_eV": -6.1, "upper_mark_eV": -1.6}, "C 2p": {"electrons_per_atom": 3.3, "centre_eV": -4.87, "lower_mark_eV": -6.7, "upper_mark_eV": -3.1}}, "states_at_the_fermi_level_per_eV_per_atom": 0.41, "mean_states_per_eV_per_atom_in_ranges_from_the_fermi_level": {"−1.5 to 0 eV": 0.76, "−0.3 to 0 eV": 0.35, "0 to 0.3 eV": 0.57, "0 to 1.5 eV": 0.78}, "shares_at_the_fermi_level_percent": {"Cr 3d": 96, "C 2p": 1, "the rest": 2}, "states_at_the_fermi_level_per_eV_per_atom_of_its_element": {"Cr 3d": 0.66, "Ga 4s": 0.0, "Ga 4p": 0.007, "C 2p": 0.022}}, "structure": {"cell": {"a": 3.952}, "sites": [["Cr", "3c", 0, 0.5, 0.5], ["Ga", "1a", 0, 0, 0], ["C", "1b", 0.5, 0.5, 0.5]], "relaxed_in": "r²SCAN", "starting_structure": "a calculated one from the Alexandria database"}, "ground_state": {"method": "r²SCAN", "program": "our DFT code", "energy_above_hull_meV_per_atom": 81, "magnetic_order": "ferromagnetic"}, "notes_on_the_results": {"notes": ["Within 1.5 eV of the Fermi level the density of states, per eV and atom and averaged over about 0.1 eV, is highest (1.36) at −0.80 eV. It stays above half of that from −1.88 to −0.53 eV, which reaches beyond those 1.5 eV. Within 1.5 eV of the Fermi level it is lowest (0.32) at −0.30 eV."]}, "run_times": {"this_property": ["Our DFT code, r²SCAN single point with density of states (5 atoms, 9×9×9 k-mesh, 17×17×17 k-mesh for the density of states, spin-polarised): 23 s on 4 vCPUs (AMD EPYC)."]}}